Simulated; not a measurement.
{"material": "monolayer α-In₂Se₃ (tetrahedral In down) on Os(0001)", "family": "contacts to monolayer semiconductors", "design": {"channel": "tetra-down-In2Se3", "contact": "Os", "face": null}, "system": "monolayer α-In₂Se₃ (tetrahedral In down) on Os(0001)", "channel": "α-In₂Se₃ (tetrahedral In down)", "contact": "Os", "contact_structure": "hcp", "contact_face": "(0001)", "method": "One unstrained sheet on a slab of the contact, relaxed in r²SCAN+rVV10 by our DFT code, with 0.1 eV of Gaussian smearing, from a structure that the learned potential PET-MAD had chosen and relaxed. The free sheet's HSE06 band edges, with spin–orbit shifts from r²SCAN in VASP, are placed by the electrostatic potential at the sheet's innermost atoms. The values are the cells' weighted mean.", "check_against_measurements": {"summary": "Against published spectra of 18 monolayers on clean conductors (such as those of Bruix et al.), hole barriers were 0.20 eV off (root mean square, and 0.64 at worst), and the change from one channel to another 0.13 eV off, while three monolayer transistors' electron barriers (Xing et al. and Liu et al.) were 0.16 to 0.63 eV under the calculated ones. The change from one contact to another is much less sure: in those spectra it was 0.23 eV off, no better than predicting no change (0.20), and in devices, mostly of thicker flakes that were calculated as one sheet, it was 0.34 eV off against 0.42, a gain that rests on one laboratory's series, with only 5 of 14 large calculated changes measured at half their size or more. One more measured contact gave no result, as its relaxation didn't settle. A later comparison, with one spectrum each of MoSSe, WSSe, PtTe₂, phosphorene, arsenene and PbI₂ (such as that of Sakano et al.), was worse: their hole barriers were 0.38 eV off (0.73 for phosphorene), and a change of channel 0.41 eV, against 0.73 for predicting none. Beyond those, only the dichalcogenides of Mo and W, PtSe₂, InSe and GaSe were compared. The other properties, the metallic compounds and most of the other contacts weren't.", "properties": {"electron barrier": {"bar": "missed, with an error of 0.23 eV in a change of contact in spectra, against 0.20 for predicting no change, though it met the bar in devices and, over all the spectra, for a change of channel", "least_change_taken_as_resolved": "0.45 eV"}, "hole barrier": {"bar": "missed, with an error of 0.23 eV in a change of contact in spectra, against 0.20 for predicting no change, though it met the bar in devices and, over all the spectra, for a change of channel", "least_change_taken_as_resolved": "0.45 eV"}}, "failed": {"a barrier's change between two contacts, against spectra": "an error in a change of 0.23 eV, against a bar of 0.40 and 0.20 for predicting no change, though it beat that against devices"}}, "limits": "This is an ideal, clean and static contact to an undoped sheet, unlike a metal that is evaporated straight onto one. The free sheet's edges are moved rigidly, which leaves out the contact's screening of the gap and the mixing of their states. Barriers read from transistors can be far lower. Only pure Fe, Co and Ni have spin, and no charge density wave is looked for, though a contact's free top layer can relax into one. The sheet can shift one thin slab's work function by up to about 0.3 eV.", "notes": ["its edges are moved with the potential at its middle, so once carriers enter a band that lies on one side, the barriers can be off by about 0.3 eV"], "caution": "Some of these results are doubtful; see the notes after them.", "definitions": "The electron barrier is the sheet's conduction edge less the Fermi level, and the hole barrier the Fermi level less its valence edge. The spacing is between the two facing planes of atoms. The work of separation parts the two without letting either relax.", "free_sheet": {"structure": "α", "lattice_A": [4.028, 4.028], "ionisation_energy_eV": 5.498, "electron_affinity_eV": 3.96}, "values": {"electron_barrier_eV": 0.008, "hole_barrier_eV": 1.53, "work_function_of_slab_underside_eV": 5.511, "vacuum_level_change_on_adding_sheet_eV": -0.18, "rigid_work_of_separation_J_per_m2": 2.473, "spacing_between_outer_planes_A": 2.229}, "cells": [{"contact_thickness": "5 planes", "contact_strains": [-0.0168, -0.0168], "area_A2": 56.2, "weight": 0.5, "values": {"electron_barrier_eV": 0.012, "hole_barrier_eV": 1.526, "work_function_of_slab_underside_eV": 5.467, "vacuum_level_change_on_adding_sheet_eV": -0.135, "rigid_work_of_separation_J_per_m2": 2.478, "spacing_between_outer_planes_A": 2.22}, "largest_force_eV_per_A": 0.036, "structure_from_learned_potential": {"cell_A": [[8.056, 0.0, 0.0], [-4.028, 6.976, 0.0], [0.0, 0.0, 32.095]], "symbols": ["Se", "In", "Se", "In", "Se", "Se", "In", "Se", "In", "Se", "Se", "In", "Se", "In", "Se", "Se", "In", "Se", "In", "Se", "Os", "Os", "Os", "Os", "Os", "Os", "Os", "Os", "Os", "Os", "Os", "Os", "Os", "Os", "Os", "Os", "Os", "Os", "Os", "Os", "Os", "Os", "Os", "Os", "Os", "Os", "Os", "Os", "Os", "Os", "Os", "Os", "Os", "Os", "Os", "Os", "Os", "Os", "Os", "Os", "Os", "Os", "Os", "Os", "Os"], "positions_A": [[4.034, 5.829, 18.218], [4.052, 8.07, 19.578], [4.151, 8.368, 22.061], [6.156, 7.172, 23.7], [4.177, 6.029, 25.095], [2.183, 9.431, 18.23], [2.458, 11.806, 19.552], [2.062, 11.812, 22.083], [4.172, 10.764, 23.725], [2.182, 9.495, 25.024], [8.038, 6.315, 17.577], [8.052, 8.393, 19.441], [8.176, 8.316, 21.949], [10.244, 7.159, 23.721], [8.191, 6.093, 25.048], [5.894, 9.462, 18.225], [5.593, 11.829, 19.6], [6.243, 11.815, 22.086], [8.192, 10.665, 23.8], [6.152, 9.494, 25.03], [5.383, 0.007, 15.618], [4.028, 2.344, 15.576], [2.673, 0.009, 15.616], [2.692, 4.648, 15.584], [1.37, 2.331, 15.694], [0.001, -0.041, 15.67], [0.0, 4.646, 15.63], [6.687, 2.332, 15.698], [5.363, 4.646, 15.583], [0.0, 6.201, 13.509], [2.685, 1.55, 13.509], [-2.685, 6.201, 13.509], [1.343, 3.876, 13.509], [0.0, 1.55, 13.509], [2.685, 6.201, 13.509], [-1.343, 3.876, 13.509], [5.37, 1.55, 13.509], [4.028, 3.876, 13.509], [5.37, 0.0, 11.309], [4.028, 2.326, 11.309], [2.685, 0.0, 11.309], [2.685, 4.651, 11.309], [1.343, 2.326, 11.309], [0.0, 0.0, 11.309], [0.0, 4.651, 11.309], [6.713, 2.326, 11.309], [5.37, 4.651, 11.309], [0.0, 6.201, 9.108], [2.685, 1.55, 9.108], [-2.685, 6.201, 9.108], [1.343, 3.876, 9.108], [0.0, 1.55, 9.108], [2.685, 6.201, 9.108], [-1.343, 3.876, 9.108], [5.37, 1.55, 9.108], [4.028, 3.876, 9.108], [5.37, 0.0, 7.0], [4.028, 2.326, 7.0], [2.685, 0.0, 7.0], [2.685, 4.651, 7.0], [1.343, 2.326, 7.0], [0.0, 0.0, 7.0], [0.0, 4.651, 7.0], [6.713, 2.326, 7.0], [5.37, 4.651, 7.0]]}, "structure_after_dft": {"cell_A": [[8.056, 0.0, 0.0], [-4.028, 6.976, 0.0], [0.0, 0.0, 32.095]], "symbols": ["Se", "In", "Se", "In", "Se", "Se", "In", "Se", "In", "Se", "Se", "In", "Se", "In", "Se", "Se", "In", "Se", "In", "Se", "Os", "Os", "Os", "Os", "Os", "Os", "Os", "Os", "Os", "Os", "Os", "Os", "Os", "Os", "Os", "Os", "Os", "Os", "Os", "Os", "Os", "Os", "Os", "Os", "Os", "Os", "Os", "Os", "Os", "Os", "Os", "Os", "Os", "Os", "Os", "Os", "Os", "Os", "Os", "Os", "Os", "Os", "Os", "Os", "Os"], "positions_A": [[3.842, 5.672, 17.847], [3.588, 8.121, 19.613], [5.672, 7.049, 21.335], [7.693, 5.855, 23.241], [5.672, 4.689, 24.515], [1.573, 9.453, 17.961], [1.814, 11.7, 19.669], [3.718, 10.459, 21.363], [5.607, 9.299, 23.256], [3.622, 8.144, 24.587], [7.999, 6.104, 17.812], [7.653, 8.234, 19.751], [9.669, 7.007, 21.38], [11.687, 5.84, 23.258], [9.69, 4.655, 24.535], [5.607, 9.333, 18.207], [5.701, 11.645, 19.714], [7.788, 10.577, 21.264], [9.699, 9.326, 23.256], [7.658, 8.192, 24.525], [5.347, -0.016, 15.746], [4.053, 2.322, 15.741], [2.695, -0.006, 15.737], [2.696, 4.662, 15.732], [1.355, 2.328, 15.756], [-0.006, 0.003, 15.723], [-0.006, 4.647, 15.732], [6.712, 2.322, 15.73], [5.358, 4.664, 15.73], [0.0, 6.201, 13.646], [2.685, 1.55, 13.646], [-2.685, 6.201, 13.646], [1.343, 3.876, 13.646], [0.0, 1.55, 13.646], [2.685, 6.201, 13.646], [-1.343, 3.876, 13.646], [5.37, 1.55, 13.646], [4.028, 3.876, 13.646], [5.37, 0.0, 11.453], [4.028, 2.326, 11.453], [2.685, 0.0, 11.453], [2.685, 4.651, 11.453], [1.343, 2.326, 11.453], [0.0, 0.0, 11.453], [0.0, 4.651, 11.453], [6.713, 2.326, 11.453], [5.37, 4.651, 11.453], [0.0, 6.201, 9.253], [2.685, 1.55, 9.253], [-2.685, 6.201, 9.253], [1.343, 3.876, 9.253], [0.0, 1.55, 9.253], [2.685, 6.201, 9.253], [-1.343, 3.876, 9.253], [5.37, 1.55, 9.253], [4.028, 3.876, 9.253], [5.37, 0.0, 7.164], [4.028, 2.326, 7.164], [2.685, 0.0, 7.164], [2.685, 4.651, 7.164], [1.343, 2.326, 7.164], [0.0, 0.0, 7.164], [0.0, 4.651, 7.164], [6.713, 2.326, 7.164], [5.37, 4.651, 7.164]]}}, {"contact_thickness": "6 planes", "contact_strains": [-0.0168, -0.0168], "area_A2": 56.2, "weight": 0.5, "values": {"electron_barrier_eV": 0.003, "hole_barrier_eV": 1.534, "work_function_of_slab_underside_eV": 5.555, "vacuum_level_change_on_adding_sheet_eV": -0.225, "rigid_work_of_separation_J_per_m2": 2.468, "spacing_between_outer_planes_A": 2.237}, "largest_force_eV_per_A": 0.025, "structure_from_learned_potential": {"cell_A": [[8.056, 0.0, 0.0], [-4.028, 6.976, 0.0], [0.0, 0.0, 34.28]], "symbols": ["Se", "In", "Se", "In", "Se", "Se", "In", "Se", "In", "Se", "Se", "In", "Se", "In", "Se", "Se", "In", "Se", "In", "Se", "Os", "Os", "Os", "Os", "Os", "Os", "Os", "Os", "Os", "Os", "Os", "Os", "Os", "Os", "Os", "Os", "Os", "Os", "Os", "Os", "Os", "Os", "Os", "Os", "Os", "Os", "Os", "Os", "Os", "Os", "Os", "Os", "Os", "Os", "Os", "Os", "Os", "Os", "Os", "Os", "Os", "Os", "Os", "Os", "Os", "Os", "Os", "Os", "Os", "Os", "Os", "Os", "Os", "Os"], "positions_A": [[4.03, 5.827, 20.401], [4.037, 8.067, 21.764], [4.137, 8.363, 24.247], [6.139, 7.162, 25.885], [4.16, 6.019, 27.28], [2.175, 9.432, 20.412], [2.45, 11.81, 21.734], [2.044, 11.806, 24.266], [4.153, 10.761, 25.906], [2.168, 9.487, 27.208], [8.042, 6.317, 19.759], [8.043, 8.398, 21.626], [8.163, 8.311, 24.133], [10.231, 7.152, 25.902], [8.177, 6.088, 27.231], [5.882, 9.459, 20.412], [5.583, 11.83, 21.782], [6.229, 11.81, 24.267], [8.178, 10.655, 25.985], [6.133, 9.487, 27.21], [5.384, 0.008, 17.802], [4.028, 2.344, 17.761], [2.673, 0.01, 17.8], [2.693, 4.648, 17.768], [1.37, 2.331, 17.879], [0.001, -0.041, 17.854], [0.0, 4.646, 17.814], [6.686, 2.332, 17.881], [5.363, 4.646, 17.766], [0.0, 6.201, 15.694], [2.685, 1.55, 15.694], [-2.685, 6.201, 15.694], [1.343, 3.876, 15.694], [0.0, 1.55, 15.694], [2.685, 6.201, 15.694], [-1.343, 3.876, 15.694], [5.37, 1.55, 15.694], [4.028, 3.876, 15.694], [5.37, 0.0, 13.49], [4.028, 2.326, 13.49], [2.685, 0.0, 13.49], [2.685, 4.651, 13.49], [1.343, 2.326, 13.49], [0.0, 0.0, 13.49], [0.0, 4.651, 13.49], [6.713, 2.326, 13.49], [5.37, 4.651, 13.49], [0.0, 6.201, 11.312], [2.685, 1.55, 11.312], [-2.685, 6.201, 11.312], [1.343, 3.876, 11.312], [0.0, 1.55, 11.312], [2.685, 6.201, 11.312], [-1.343, 3.876, 11.312], [5.37, 1.55, 11.312], [4.028, 3.876, 11.312], [5.37, 0.0, 9.108], [4.028, 2.326, 9.108], [2.685, 0.0, 9.108], [2.685, 4.651, 9.108], [1.343, 2.326, 9.108], [0.0, 0.0, 9.108], [0.0, 4.651, 9.108], [6.713, 2.326, 9.108], [5.37, 4.651, 9.108], [0.0, 6.201, 7.0], [2.685, 1.55, 7.0], [-2.685, 6.201, 7.0], [1.343, 3.876, 7.0], [0.0, 1.55, 7.0], [2.685, 6.201, 7.0], [-1.343, 3.876, 7.0], [5.37, 1.55, 7.0], [4.028, 3.876, 7.0]]}, "structure_after_dft": {"cell_A": [[8.056, 0.0, 0.0], [-4.028, 6.976, 0.0], [0.0, 0.0, 34.28]], "symbols": ["Se", "In", "Se", "In", "Se", "Se", "In", "Se", "In", "Se", "Se", "In", "Se", "In", "Se", "Se", "In", "Se", "In", "Se", "Os", "Os", "Os", "Os", "Os", "Os", "Os", "Os", "Os", "Os", "Os", "Os", "Os", "Os", "Os", "Os", "Os", "Os", "Os", "Os", "Os", "Os", "Os", "Os", "Os", "Os", "Os", "Os", "Os", "Os", "Os", "Os", "Os", "Os", "Os", "Os", "Os", "Os", "Os", "Os", "Os", "Os", "Os", "Os", "Os", "Os", "Os", "Os", "Os", "Os", "Os", "Os", "Os", "Os"], "positions_A": [[3.81, 5.686, 20.025], [3.558, 8.13, 21.79], [5.636, 7.049, 23.49], [7.642, 5.834, 25.403], [5.62, 4.664, 26.669], [1.568, 9.437, 20.126], [1.789, 11.699, 21.817], [3.693, 10.459, 23.515], [5.548, 9.275, 25.418], [3.562, 8.126, 26.75], [7.977, 6.098, 19.978], [7.622, 8.232, 21.914], [9.638, 7.012, 23.543], [11.635, 5.822, 25.422], [9.639, 4.634, 26.696], [5.579, 9.325, 20.371], [5.679, 11.646, 21.871], [7.767, 10.575, 23.421], [9.641, 9.299, 25.405], [7.602, 8.169, 26.686], [5.345, -0.017, 17.89], [4.053, 2.324, 17.894], [2.696, -0.008, 17.885], [2.697, 4.663, 17.886], [1.356, 2.327, 17.916], [-0.009, -0.002, 17.878], [-0.006, 4.654, 17.881], [6.704, 2.322, 17.885], [5.359, 4.661, 17.878], [0.0, 6.201, 15.8], [2.685, 1.55, 15.8], [-2.685, 6.201, 15.8], [1.343, 3.876, 15.8], [0.0, 1.55, 15.8], [2.685, 6.201, 15.8], [-1.343, 3.876, 15.8], [5.37, 1.55, 15.8], [4.028, 3.876, 15.8], [5.37, 0.0, 13.636], [4.028, 2.326, 13.636], [2.685, 0.0, 13.636], [2.685, 4.651, 13.636], [1.343, 2.326, 13.636], [0.0, 0.0, 13.636], [0.0, 4.651, 13.636], [6.713, 2.326, 13.636], [5.37, 4.651, 13.636], [0.0, 6.201, 11.408], [2.685, 1.55, 11.408], [-2.685, 6.201, 11.408], [1.343, 3.876, 11.408], [0.0, 1.55, 11.408], [2.685, 6.201, 11.408], [-1.343, 3.876, 11.408], [5.37, 1.55, 11.408], [4.028, 3.876, 11.408], [5.37, 0.0, 9.251], [4.028, 2.326, 9.251], [2.685, 0.0, 9.251], [2.685, 4.651, 9.251], [1.343, 2.326, 9.251], [0.0, 0.0, 9.251], [0.0, 4.651, 9.251], [6.713, 2.326, 9.251], [5.37, 4.651, 9.251], [0.0, 6.201, 7.155], [2.685, 1.55, 7.155], [-2.685, 6.201, 7.155], [1.343, 3.876, 7.155], [0.0, 1.55, 7.155], [2.685, 6.201, 7.155], [-1.343, 3.876, 7.155], [5.37, 1.55, 7.155], [4.028, 3.876, 7.155]]}}], "notes_on_the_results": {"notes": ["the sheet is polar, so its ionisation energy and affinity are those of the side that faces the contact; on the free sheet's far side the vacuum level differs from that side's by +1.36 eV, in r²SCAN", "in the slab's own method the sheet's conduction edge lies at −0.16 eV from the Fermi level, so with 0.1 eV of smearing electrons enter that band and hold the Fermi level there; the electron barrier uses HSE06's edge with its spin–orbit shift, which lies at +0.17 eV from that one", "a bond in the sheet has changed by over 10%, so the barriers only say where the free sheet's edges would lie"]}, "run_times": ["starting structure from the learned potential PET-MAD, 2 runs (65 to 74 atoms): 76 to 88 s each on 16 vCPUs (AMD EPYC).", "r²SCAN+rVV10 relaxation in our DFT code, 5 runs (65 to 74 atoms): 1,206 to 3,804 s each on 16 vCPUs (AMD EPYC, Intel Xeon).", "r²SCAN+rVV10 single point in our DFT code (65 atoms): 221 s on 16 vCPUs (AMD EPYC).", "r²SCAN+rVV10 single points on the whole and its two parts in our DFT code, 2 runs (65 to 74 atoms): 131 to 191 s each on 16 vCPUs (AMD EPYC).", "r²SCAN+rVV10 single point in our DFT code (74 atoms): 178 s on 60 vCPUs (AMD EPYC)."]}